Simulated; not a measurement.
{"property": "capture of carriers at a defect's level", "host": "monoclinic HfO₂", "formula": "HfO2", "space_group": "P2_1/c", "defect": "Br on a site of O", "symbol": "Br_O", "level": "(+5/+4)", "lies_on": "site 2 of O's 2 kinds (3 Hf at a mean 2.08 Å in the crystal)", "series": ["Capture at the levels of Br_O in monoclinic HfO₂", "Capture at the (+5/+4) level of Br_O in monoclinic HfO₂, alone and with a neighbouring defect", "Capture at the (+5/+4) level of defects on a site of O in monoclinic HfO₂", "Capture at the (+5/+4) level of Br on an anion's site, in several hosts"], "method": "Every value is calculated by DFT, and not measured, in our plane-wave PAW DFT code. Each is under its method's name: the screened hybrid HSE06; DD-r²SCAN, which is r²SCAN with a share of 1/ε∞ = 0.22 of unscreened exact exchange; the middle-range hybrid HISS; or plain r²SCAN, whose gap is too narrow. The cell has 144 sites, on r²SCAN's lattice, with one mean-value k-point and smooth cutoffs centred on 510 eV (HSE06 and HISS) and 540 eV (DD-r²SCAN and r²SCAN). Each charge's start came from a search of many sites, shapes and spins in r²SCAN and HSE06. HSE06 relaxed those starts. To find two states that a downhill path joins, one charge's structure is then given the other charge and relaxed. Each method relaxed both states at those spins, and followed each along the line through the minima, with closed shells kept unpolarised. Lower electronic states were searched for at both minima's structures, and not at the other points. The points take a looser SCF tolerance than the default, which moved a test's energy by under 0.2 meV. Where the carrier leaves its orbital on the defect, the difference of the two curves is extended as a straight line. Levels have Kumagai and Oba's correction (Phys. Rev. B 89, 195205), and count from that method's own band edges. The ions beyond the cell are added, as a second vibration that a point charge displaces, to the relaxation energies, Huang–Rhys factors, light, barriers and cross-sections. Cross-sections follow Alkauskas, Yan and Van de Walle (Phys. Rev. B 90, 075202), on each method's anharmonic curves. All take HSE06's electron–phonon coupling with the bands within 26 meV of the edge, uncorrected for the cell's charge, and a point charge's Sommerfeld factor at HSE06's harmonic mean mass. That analysis is by our own code. There is no spin–orbit coupling, dispersion term, vibrational entropy or narrowing of the gap by vibrations.", "lab_check": {"result": "This kind missed most of the marks that were set before it was compared with measurements. Only its levels passed. The figures are HSE06's, mostly for Si, Ge and GaN, and no gate oxide or silicon nitride was checked.", "levels": "Passed in HSE06 and DD-r²SCAN, and missed in the other two. 55 of 57 were found, and missed by 0.13 eV on average (10% of the gap), and by up to 0.67. DD-r²SCAN's missed by 0.13, HISS's by 0.18 and r²SCAN's by 0.28. Differences within a host missed by 0.14 eV, which is 90% of their mean size, though those over 0.2 eV had the right sign in 93% of pairs. The only three in oxides (Ga₂O₃ and ZnO) were all about 0.4 eV too shallow (34 to 71% of their depth). HSE06's gaps of GaN and AlN are 8% too narrow, and the other hybrids' 5 to 16% too wide. Oxides' gaps may be further off.", "relaxation_energies": "Missed. 20 were too large by 0.17 eV on average (53% of the measured mean), as an offset and not a factor, and the other hybrids' were larger still. In GaN about 0.07 eV of that comes from how the measured ones are defined. Changes within a host were good to 28%, and those over 0.1 eV had the right sign in 96% of pairs. Ten phonon energies were 37% too low, largely as they leave out the ions beyond the cell.", "light": "Missed. All 16 energies were too low, by 0.45 eV on average (17%; DD-r²SCAN's missed by 12% and HISS's by 11%) and by up to 1.3 in ZnO, though changes over 0.2 eV within a host all had the right sign. Ten widths in GaN were within 11% on average, but their order was unreliable.", "cross_sections": "Missed badly. 30 of 44 got a value. The 16 that release under three times their relaxation energy were off by a median factor of 10, and by up to 10⁵. The other 14 were off by a median factor of about 6,000, and by up to 10¹⁰ or more, nearly all too low, as were all 7 at attractive centres.", "barriers": "Missed. The cross-sections' own had a value for only 11, which missed by 0.02 eV on average, or as much as their size. Of the 16 classical barriers on the curves, 8 were under 0.1 eV, and the rest were 0.12 to 2.3 eV. So a high barrier or a small cross-section here doesn't show that the real capture is slow."}, "known_error": "A random sample, of 69 levels of 25 defects, was repeated in HSE06 in a cell about twice as large, at one k-point. In gaps over 2 eV the levels moved by 0.3% of the gap on average, the relaxation energies by 1.5% of their mean and the barriers by 5% of theirs. In narrower gaps those were 1.3%, 7% and 27%, the last mostly in a few cases. Cross-sections typically moved under twofold, but at worst by over 10⁵ (in Ge). By the later, fuller set of those repeats, about one in nine distances between the minima, and one in seven Huang–Rhys factors, moved by 10% or more. Searching 26 crossings in all coordinates changed their barriers by about 20% of their mean, and lowered 5 by over 0.1 eV. In a small cell, VASP's HSE06 repeated 172 sums of the two relaxation energies to 0.3% of their mean in the wider gaps, and to 0.5% in the narrower. In one more it ended in another electronic state, and was 55% higher. A barrier that rests on an extended curve is rough. Searching 47 defects again, with three times the random moves, found a state that was over 0.1 eV lower at 5 of their 154 stable charges (3%), all in oxides.", "definitions": "Q is the mass-weighted distance along the straight line from the higher charge's minimum (x = 0) to the lower's (x = 1). A charge's relaxation energy is its energy at the other's structure above its own minimum. Its phonon energy is from the cell's curvature along Q about that minimum, and its Huang–Rhys factor counts the phonons in its relaxation. A barrier on the curves is the least classical energy at which the two states meet, with the carrier at its band's edge. Tunnelling or a crossing off the line can make a real activation energy far lower, and a repulsive centre's field adds to it. Marcus's is (released − λ)²/4λ, for the mean relaxation energy λ, where the two are within twofold. A capture is inverted if it releases more than the final charge's relaxation energy. Light's energies are vertical ones, between the level and that band's edge. They're given where they lie in the gap and both charges keep the carrier on the defect, and don't show that it glows. A width is at half height, for a Gaussian. It takes one vibration along the line for all those in the cell, and so is narrower than they would give wherever soft and stiff ones both take part. A cross-section is for direct capture by many phonons alone, into one final structure, and is the coefficient over √(3kT/m), with the density-of-states mass. It leaves out capture through excited or hydrogen-like states, other vibrations, Auger capture and light, so a real one can be far larger. The carrier is taken to be in its band, though many oxides trap holes by themselves. A host's atom between the sites, with an empty site beside it, has sometimes just swung aside by about 1 Å, with its bonds whole. A small v is a vacancy.", "notes_with_values_in_HSE06_unless_they_name_another_method": ["In this host HSE06 traps a hole with no defect, about 0.11 eV from its band's edge. So a defect binds one only by as much as its level is deeper than that.", "Some of these results are doubtful; see the notes after them."], "band_gap_eV": {"HSE06": 5.72, "DD-r²SCAN": 6.58, "HISS": 6.58, "r²SCAN": 4.59}, "level_above_valence_band_eV": {"HSE06": 0.31, "DD-r²SCAN": 0.57, "HISS": 0.78, "r²SCAN": -0.61}, "distance_between_the_minima_u½Å": {"HSE06": 3.38, "DD-r²SCAN": 3.46, "HISS": 3.45, "r²SCAN": 3.63}, "longest_move_of_an_atom_Å": {"HSE06": 0.44, "DD-r²SCAN": 0.49, "HISS": 0.51, "r²SCAN": 0.43}, "part_of_each_relaxation_energy_from_ions_beyond_the_cell_eV": 0.28, "states": [{"charge": 5, "net_spin_μB": 0, "structure_in_HSE06": "One Br lies between the sites, with 3 O at 1.75 to 1.89 Å and 4 Hf at 2.61 to 3.18 Å. A 3-fold site of O is empty, 1.87 Å from the Br.", "relaxation_is_a_rough_one_from_an_extended_curve_in": "HSE06 and r²SCAN", "relaxation_energy_eV": {"HSE06": 1.9, "DD-r²SCAN": 1.96, "HISS": 2.41, "r²SCAN": 1.48}, "phonon_energy_meV": {"HSE06": 55, "DD-r²SCAN": 59, "HISS": 65, "r²SCAN": 45}, "Huang_Rhys_factor": {"HSE06": 33.0, "DD-r²SCAN": 32.0, "HISS": 36.0, "r²SCAN": 30.0}}, {"charge": 4, "net_spin_μB": 1, "structure_in_HSE06": "One Br lies between the sites, with 3 O at 1.93 to 2.32 Å and 4 Hf at 2.58 to 3.15 Å. A 3-fold site of O is empty, 1.71 Å from the Br.", "relaxation_energy_eV": {"HSE06": 2.11, "DD-r²SCAN": 2.26, "HISS": 2.36, "r²SCAN": 1.96}, "phonon_energy_meV": {"HSE06": 30, "DD-r²SCAN": 30, "HISS": 30, "r²SCAN": 25}, "Huang_Rhys_factor": {"HSE06": 65.0, "DD-r²SCAN": 70.0, "HISS": 72.0, "r²SCAN": 71.0}}], "electron_capture": {"reaction": "Br_O(+5) + e⁻ → Br_O(+4)", "centre": "attractive", "energy_released_eV": {"HSE06": 5.41, "DD-r²SCAN": 6.01, "HISS": 5.8, "r²SCAN": 5.19}, "barrier_rests_on_an_extended_curve_in": "DD-r²SCAN and r²SCAN", "barrier_on_the_curves_eV": {"HSE06": "not found, as too few points count", "DD-r²SCAN": "over 2.5", "HISS": "not found, as too few points count", "r²SCAN": "over 2.5"}, "Marcus's_barrier_eV": {"HSE06": 1.45, "DD-r²SCAN": 1.8, "HISS": 1.22, "r²SCAN": 1.75}, "emitted_light_eV": {"HSE06": 3.31, "DD-r²SCAN": 3.75, "HISS": 3.44, "r²SCAN": 3.23}, "its_width_at_0_K_eV": {"HSE06": 0.7, "DD-r²SCAN": 0.73, "HISS": 0.74, "r²SCAN": 0.69}, "doubts_on_the_cross_section": "An attractive centre often captures much faster through its hydrogen-like states.", "direct_multiphonon_cross_section_at_300_K_cm²": {"DD-r²SCAN": "under 1e-24", "r²SCAN": "under 1e-24"}, "in_HSE06": {"coupling_eV_per_u½Å": 0.015, "coupling_taken_at": "Br_O(+5)", "Sommerfeld_factor_at_300_K": 52.0}}, "hole_capture": {"reaction": "Br_O(+4) + h⁺ → Br_O(+5)", "centre": "repulsive", "energy_released_eV": {"HSE06": 0.31, "DD-r²SCAN": 0.57, "HISS": 0.78, "r²SCAN": -0.61}, "Marcus's_barrier_eV": {"HSE06": 0.36, "DD-r²SCAN": 0.28, "HISS": 0.27, "r²SCAN": 0.79}, "absorbed_light_that_frees_the_carrier_eV": {"HSE06": 2.41, "DD-r²SCAN": 2.83, "HISS": 3.14, "r²SCAN": 1.36}, "no_cross_section": "No usable electron–phonon coupling was obtained."}, "agreement_between_methods": {"the_level_lies": {"in the gap's lower half": "HSE06, DD-r²SCAN and HISS", "outside the gap": "r²SCAN"}, "the_lower_barrier_on_the_curves_is": {"the hole's": "DD-r²SCAN and r²SCAN"}, "the_electron's_capture_is": {"inverted": "HSE06, DD-r²SCAN, HISS and r²SCAN"}, "the_hole's_capture_is": {"not inverted": "HSE06, DD-r²SCAN, HISS and r²SCAN"}, "range_of_λ_among_the_hybrids_as_percent_of_its_mean": 18}, "atoms_in_HSE06": {"orbital_that_takes_the_carrier": "By Löwdin's projections at x = 0.5 and one k-point, which can make like atoms differ, it has 35% on O1 (mostly p), 33% on Br1 (mostly p) and 6% on O3 (mostly p), and 2% on the half of the atoms that is furthest from the defect.", "bonds_and_near_distances_that_change_most_Å_from_+5_to_+4": ["O1–Br1 1.752 → 2.319", "Hf1–Br1 3.353 → 3.166", "Hf2–Br1 3.178 → 3.038", "Hf6–Br1 3.500 → 3.612", "O1–Hf5 2.360 → 2.261", "Hf4–O1 2.354 → 2.257"], "columns": "atom | place at x = 0, in Å from the defect's middle | move to x = 1, in Å | moments at x = 0 and 1, in μB | Bader charges likewise", "nearest_atoms": ["Br1 | 0.26 -0.84 -0.32 | 0.01 0.17 0.00 | 0.00 0.20 | 1.15 0.46", "O1 | 0.53 -2.34 -1.18 | 0.21 -0.33 -0.21 | 0.00 0.59 | -1.03 -0.98", "O2 | 0.16 -1.85 1.25 | 0.04 0.09 0.01 | 0.00 0.01 | -1.17 -1.18", "O3 | 0.20 -0.06 -2.04 | 0.04 0.11 -0.11 | 0.00 0.03 | -1.18 -1.20", "O4 | -2.37 0.43 -0.48 | -0.04 -0.01 -0.02 | 0.00 0.00 | -1.42 -1.42", "Hf1 | 1.70 2.04 0.62 | -0.03 -0.03 -0.01 | 0.00 0.01 | 2.72 2.72", "Hf2 | -1.11 1.68 -1.68 | 0.00 -0.01 -0.01 | 0.00 0.01 | 2.74 2.74", "O5 | 0.67 2.44 -1.16 | -0.01 0.05 -0.01 | 0.00 0.01 | -1.36 -1.37", "O6 | -0.65 0.13 2.59 | -0.01 -0.01 0.07 | 0.00 0.01 | -1.36 -1.36", "Hf3 | -1.85 -0.79 1.22 | 0.04 0.00 -0.02 | 0.00 0.01 | 2.67 2.68", "O7 | 0.27 3.28 1.33 | -0.01 -0.01 0.01 | 0.00 0.00 | -1.35 -1.36", "Hf4 | 2.22 -1.04 -2.18 | -0.06 -0.04 0.04 | 0.00 0.01 | 2.73 2.74", "O8 | 2.67 0.44 -0.68 | 0.02 -0.01 0.01 | 0.00 0.00 | -1.40 -1.40", "Hf5 | 1.55 -3.45 0.64 | -0.02 0.06 -0.04 | 0.00 0.01 | 2.78 2.78", "Hf6 | -1.16 -3.78 -1.58 | 0.05 0.02 0.00 | 0.00 0.00 | 2.77 2.77", "O9 | 0.23 -5.05 -2.32 | -0.03 -0.08 0.03 | 0.00 0.04 | -1.35 -1.33"]}, "curves_in_HSE06": {"columns": "x | Q in u½Å | the cell's energy in eV above its own minimum, of Br_O(+5) | of Br_O(+4). Brackets mark a point that the curve leaves out, as one charge's electrons are changing their state there or before it, and a dash one that wasn't obtained.", "points": ["-0.59 | -1.99 | 2.663 | (6.464)", "-0.47 | -1.58 | 1.451 | 4.972", "-0.33 | -1.12 | 0.633 | 3.763", "-0.23 | -0.76 | 0.258 | 3.013", "0.00 | 0.00 | 0.000 | 1.822", "0.25 | 0.84 | 0.197 | 0.921", "0.50 | 1.69 | 0.616 | 0.366", "0.75 | 2.53 | 1.080 | 0.082", "1.00 | 3.38 | (1.479) | 0.000", "1.32 | 4.46 | (1.816) | 0.106", "1.77 | 5.99 | (2.196) | 0.554", "2.27 | 7.68 | – | 1.412", "2.74 | 9.25 | – | 2.648"]}, "host_crystal": {"primitive_cell_Å": ["5.1136 0.0000 -0.0068", "0.0000 5.1816 0.0000", "-0.8647 0.0000 5.2237"], "supercell_matrix": [[-1, 2, -1], [1, 2, 1], [2, -1, -1]], "nearest_image_Å": 12.4, "means_over_directions_in_r²SCAN": {"optical_permittivity": 4.55, "static_permittivity": 17.6, "mean_longitudinal_optical_phonon_meV": 83}, "masses_of_one_band_and_valley_in_HSE06": {"electron": {"density_of_states": 1.6, "harmonic_mean": 1.3}, "hole": {"density_of_states": 3.1, "harmonic_mean": 2.7}}}, "notes_on_the_results": {"notes_with_values_in_HSE06_unless_they_name_another_method": ["In Br_O(+5), Br has left its site.", "At the other charge's structure Br_O(+5) has a lower electronic state than the one whose values are given: by 0.58 eV in DD-r²SCAN (net spin 0 μB) and 0.55 eV in HISS (net spin 2 μB).", "In Br_O(+4), Br has left its site.", "Br_O(+4) is never the lowest charge (a negative U), by at least 0.11 eV: +5 and +3 are equal at 0.20 eV from the valence band's edge.", "In HSE06, DD-r²SCAN, HISS and r²SCAN the charge correction of Br_O(+5) is large or fits poorly, so the level is less sure.", "In r²SCAN the level lies outside the gap, so one of the two charges would give up its carrier to a band.", "With no defect, this host traps two holes in HSE06 as an O–O bond, and this level is little deeper than that, if at all. "]}, "run_times": ["HSE06 relaxation and search for lower electronic states in our DFT code, 3 runs (144 atoms): 29 to 35 s each on one H200.", "HSE06 in our DFT code: both charges' relaxations, the points of both curves, and the searches for lower electronic states (144 atoms): 230 s on one H200.", "HSE06 relaxation of the perfect supercell, and band edges in the primitive cell, in our DFT code (144 atoms): 19 s on one H200.", "HSE06 electron–phonon couplings with the band edges in our DFT code (144 atoms): 63 s on one H200.", "DD-r²SCAN in our DFT code: both charges' relaxations, the points of both curves, and the searches for lower electronic states (144 atoms): 326 s on one H200.", "DD-r²SCAN relaxation of the perfect supercell, and band edges in the primitive cell, in our DFT code (144 atoms): 17 s on one H200.", "HISS in our DFT code: both charges' relaxations, the points of both curves, and the searches for lower electronic states (144 atoms): 319 s on one H200.", "HISS relaxation of the perfect supercell, and band edges in the primitive cell, in our DFT code (144 atoms): 49 s on one H200.", "r²SCAN in our DFT code: both charges' relaxations, the points of both curves, and the searches for lower electronic states (144 atoms): 1,186 s on 32 vCPUs (AMD EPYC).", "r²SCAN relaxation of the perfect supercell, and band edges in the primitive cell, in our DFT code (144 atoms): 20 s on 32 vCPUs (AMD EPYC)."]}